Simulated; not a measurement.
{"formula": "GdCuO2", "space_group": "R-3m", "property": "surface energy and band edges", "of": {"face": "(0 1 -1 2)", "termination": "O, with GdCu at 0.62 Å beneath it as cut"}, "method": {"name": "r²SCAN on a slab, with HSE06 for the band edges that are marked so", "program": "dft", "known_error": "Magnets with a gap are untested, and on ten faces of other crystals ionisation energies were on average 0.8 eV too low in r²SCAN and 0.4 eV off in HSE06, and up to 1.7 and 1.1 too low."}, "notes": ["The slab was started in the crystal's magnetic order, and no other was tried at the face.", "The band edges are the crystal's own, and leave out the face's states in the gap.", "The moments are sizes, for each element's outermost atoms, however deep those lie. Each is within a sphere whose radius is about 0.4 of its atom's shortest bond, so a change in that bond at the face changes the value by that alone.", "The cut breaks 9.2 Gd–O (2.33 Å) bonds per nm², for the two new faces together.", "The slab's atoms weren't shaken in DFT, so any distortion that orders the orbitals at the face may have been missed. In our tests with a U on six faces whose ions have a choice of orbitals, shaking lowered two surface energies, by 12 and 23%.", "The slab is bare and stoichiometric. A learned potential (PET-OMat, with Tb for Gd) chose its cut and starting positions, from which r²SCAN relaxed it, with its middle held. A reconstruction may have been missed.", "The remaining notes are on the crystal's structure and ground state.", "r²SCAN binds monovalent Cu in oxides too weakly against divalent Cu and the metal, by about 0.1 eV for each Cu atom in our test against measurement. So it makes Cu₂O unstable against CuO and Cu, though the real one is stable.", "The gap in r²SCAN is typically 20 to 30% too narrow, by our tests.", "r²SCAN can choose the wrong magnetic order, or give one to a crystal that really has none."], "structure": {"cell": {"a": 3.612, "c": 16.998}, "sites": [["Gd", "3a", 0, 0, 0], ["Cu", "3b", 0, 0, 0.5], ["O", "6c", 0, 0, 0.3939]], "relaxed_in": "r²SCAN", "starting_structure": "a calculated one, made by putting other elements into a structure from the Materials Project or the Crystallography Open Database and relaxing it with the learned potential PET-OMat", "slab": {"atoms": 48, "thickness_A": 17.6, "surface_cell": {"a": 6.04, "b": 7.22, "gamma": 90.0}}}, "values": {"surface_energy_J_per_m2": 0.74, "ionisation_energy_eV": 4.7, "electron_affinity_eV": 1.78, "ionisation_energy_hse06_eV": 5.33, "electron_affinity_hse06_eV": 1.44, "gap_at_face_eV": 2.71, "filled_surface_states_above_valence_top_eV": 0.21, "tensile_surface_stress_averaged_over_directions_N_per_m": 0.1, "outer_atoms_move_out_from_slab_middle_A": {"O": -0.17}, "moment_within_spheres_of_topmost_atoms_μB": {"Gd": 6.82}, "their_moment_within_spheres_in_the_crystal_μB": {"Gd": 6.86}}, "ground_state": {"method": "r²SCAN", "program": "dft", "energy_above_hull_meV_per_atom": 22, "magnetic_order": "antiferromagnetic"}, "run_times": {"this_property": ["The learned potential PET-OMat, first guess at the structure, which DFT may not use (8 atoms): 7 s on 4 vCPUs (Intel Xeon).", "The learned potential PET-OMat, screening and relaxations of candidate slabs, 3 runs (at most 96 atoms): from 41 s (1 face) to 4.0 min (12 faces) on 16 vCPUs, summing to 6.3 min.", "r²SCAN relaxation in a fixed cell (32 atoms, 9 k-points, spin-polarised, cell with vacuum, 4 steps): 94 s on 4 vCPUs (AMD EPYC 9R45).", "r²SCAN relaxation in a fixed cell, 7 runs (spin-polarised, cell with vacuum): from 30 s (48 atoms, 6 k-points, 5 steps) to 5.3 min (80 atoms, 10 k-points, 7 steps) on 16 vCPUs, summing to 13 min.", "r²SCAN single point, 3 runs (spin-polarised): from 18 s (8 atoms, 108 k-points) to 80 s (32 atoms, 12 k-points, cell with vacuum) on 4 vCPUs, summing to 2.0 min.", "r²SCAN single point, 12 runs (spin-polarised): from 7 s (16 atoms, 72 k-points) to 2.9 min (80 atoms, 12 k-points, cell with vacuum) on 16 vCPUs, summing to 11 min.", "r²SCAN single point with band energies, 4 runs (spin-polarised, cell with vacuum): from 89 s (72 atoms, 8 k-points, bands at 17 k-points) to 4.8 min (80 atoms, 12 k-points, bands at 21 k-points) on 16 vCPUs, summing to 13 min.", "r²SCAN single point with band energies (8 atoms, 64 k-points, bands at 1 k-point, spin-polarised): 10 s on 4 vCPUs (Intel Xeon).", "HSE06 single point with band energies (8 atoms, 64 k-points, bands at 2 k-points, spin-polarised): 29 s on 16 vCPUs (AMD EPYC).", "HSE06 single point, 4 runs (4 k-points, spin-polarised, cell with vacuum): from 46 s (32 atoms) to 2.9 min (48 atoms) on 16 vCPUs, summing to 8.5 min.", "Together these used 14 vCPU-hours.", "These runs were for 4 cuts of its faces together."]}}